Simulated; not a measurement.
{"formula": "YAuS2", "space_group": "Pnma", "property": "Bader charges", "method": {"name": "r²SCAN, with Bader's analysis of the density", "program": "our DFT code", "known_error": "In our tests on over 100 crystals, our DFT code's and VASP's mean charges of an element differed by 0.01 e in the median, and by about 0.3 e at most, in perchlorates, where our DFT code's match a calculation with all the electrons."}, "notes": ["A Bader charge is not an oxidation state: in a salt it's usually smaller, and in an alloy it also counts how the atoms share the space.", "Our own script averages the atoms' charges, and gives any maximum of the density on a bond between two like atoms of a non-metal or metalloid to those atoms.", "The values leave out spin–orbit coupling.", "The remaining notes are on the crystal's structure and ground state.", "The gap in r²SCAN is typically 20 to 30% too narrow, by our tests."], "values": {"mean_charges_e": {"Y": 2.06, "Au": 0.09, "S": -1.08}, "mean_basin_volumes_Å3": {"Y": 14.6, "Au": 27.0, "S": 27.2}}, "structure": {"cell": {"a": 12.948, "b": 4.11, "c": 7.221}, "sites": [["Y", "4c", 0.1449, 0.25, 0.0169], ["Au", "4c", 0.3972, 0.25, 0.0233], ["S", "4c", 0.2993, 0.25, 0.7549], ["S", "4c", 0.4499, 0.25, 0.3277]], "relaxed_in": "r²SCAN", "starting_structure": "a calculated one from the Open Quantum Materials Database"}, "ground_state": {"method": "r²SCAN", "program": "our DFT code", "energy_above_hull_meV_per_atom": 32, "magnetic_order": "none"}, "run_times": {"this_property": ["Our DFT code, r²SCAN single point with Bader charges (16 atoms, 135 k-points): 29 s on 4 vCPUs (AMD EPYC)."]}}